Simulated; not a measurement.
{"property": "how strain changes a hop's barrier", "host": "wurtzite ZnO", "formula": "ZnO", "defect": "an interstitial Si", "symbol": "Si_i", "method": "Plane-wave PAW DFT, in a supercell of 140 sites with one k-point away from Γ, Gaussian smearing of 0.01 eV and no symmetry, at 0 K and without vibrations, dispersion or spin–orbit coupling. The starts are the lowest form and the highest saddle of the lowest path for long-range travel that a search with elastic bands had found in r²SCAN, without strain and with an older build. r²SCAN relaxed the atoms to 0.005 eV/Å without strain, and to 0.01 at each strain of the series. The saddle, to twice those forces, came from a minimum-mode search that tested its curvature and order once but not its ends, and was mostly followed by relaxations across that mode and our own Newton steps along it. HSE06 and PBEsol each moved the atoms again, without strain. Each method has its own lattice and elastic constants, and its cutoff's middle is 570 eV in r²SCAN, 510 eV in HSE06 and 510 eV in PBEsol. Each relaxed cell was searched for lower electronic states. A strained one starts from the unstrained structure and magnetic order, so another form may come lower under strain. Dipoles come from the stress less the perfect supercell's, averaged over the defect's own symmetry. Charged formation energies have Kumagai and Oba's correction, with r²SCAN's static permittivity and its slope in the strain. Their dipoles take the band edge's own slope, in place of the program's estimated offset. A barrier is a plain difference of energies.", "known_error": "This kind missed its check against measurements. The main methods missed five measured migration volumes, all small, by 93% of their mean size on average. Only one was in a host with a gap, germanium, where r²SCAN has the right sign but over twice the size. No saddle's anisotropy was checked. A migration volume can depend on the supercell's size, mostly in oxides and Ge. In r²SCAN a larger supercell changed 13 of 77 migration volumes by over 10% and 0.5 Å³, with a median of 19% among those. Ten of them were among the 32 in oxides, and two among the five in Ge.", "definitions": "Strain and stress are positive in tension. The conventional cell's a lies along x and its b in the plane of x and y, and tensors are listed as xx, yy, zz, yz, xz and xy. The elastic dipole is minus the formation energy's slope in the strain, with the atoms' chemical potentials fixed. The relaxation volume is that energy's slope in the pressure, where 1 Å³ is 6.24 meV/GPa. It's the crystal's change of volume at a fixed number of sites. An atom's listed neighbours are only its nearest, and may leave out bonds that are over about a tenth longer. A charged defect's values depend on where its electrons go, and have the Fermi level tied to the valence band's top unless they name the conduction band. Where a strain splits either edge, dipoles and slopes take its mean. The barrier is the saddle's energy over the lowest form's, which needn't lie beside it, and leaves out the defect's formation. The migration dipole is the saddle's less the mean over the lowest form's orientations, and a positive migration volume means that pressure raises the barrier. Under biaxial strain the crystal is a film on the named plane with a free face, and under uniaxial stress a bar along the named direction with free sides, both by linear elasticity. Slopes are for the printed orientation under each equivalent plane or direction. The series takes at each sign the one that lowers the energy most, as if the defect could turn, and does so for the form and the saddle separately, so it gives the easiest copy of this hop, which needn't be enough for long-range travel. The barrier's slopes hold only while a strain splits the lowest form's orientations by less than kT.", "notes": ["In its lowest form the added Si has taken a site of Zn, and the lattice nearby has made room for the Zn that it ousted.", "Another path's top lay within 0.15 eV of this saddle, and could come lower under strain.", "This charge needn't be the stable one at a given Fermi level.", "Without strain, one such path runs only within one plane, or any equivalent one, and the search found none as low that spreads further.", "In r²SCAN the correction for the charge's images gives +8 Å³ of the relaxation volume of the lowest form, which is less sure for that."], "host_crystal": {"space_group": "P6_3mc", "a_b_c_Å": {"r²SCAN": [3.236, 3.236, 5.211], "HSE06": [3.249, 3.249, 5.221], "PBEsol": [3.23, 3.23, 5.213]}, "volume_per_atom_Å3": {"r²SCAN": 11.81, "HSE06": 11.94, "PBEsol": 11.77}, "bulk_modulus_GPa": {"r²SCAN": 150, "HSE06": 145, "PBEsol": 145}, "elastic_constants_in_r²SCAN_GPa": {"C11": 210, "C12": 130, "C13": 113, "C33": 222, "C44": 38, "C66": 40}, "band_gap_eV": {"r²SCAN": 1.26, "HSE06": 2.52, "PBEsol": 0.72}, "gap_under_pressure_meV_per_GPa": {"r²SCAN": 10.3, "HSE06": 16.1, "PBEsol": 9.9}}, "lowest_form": {"charge": 4, "net_spin_μB": 0, "structure_in_r²SCAN": {"point_group_within_0.1_Å": "1", "in_words": "One Si has 4 O at 1.65 to 1.66 Å, and lies on a site of Zn, which in the perfect crystal has 4 neighbours at a mean 1.97 Å. One Zn lies between the sites, with 4 O at 1.91 to 2.09 Å and 1 Zn at 2.53 Å. One Zn lies between the sites, with 1 O at 1.91 Å, 4 O at 2.15 to 2.22 Å and 5 Zn at 2.51 to 2.68 Å. A site of Zn, which in the perfect crystal has 4 neighbours at a mean 1.97 Å, is empty, with 2 O at 1.87 to 1.89 Å and 2 O at 2.15 to 2.23 Å from its middle. The host's other largest moves are Zn by 0.51 Å, O by 0.37 Å, O by 0.33 Å and O by 0.31 Å.", "nearest_atoms_Å": ["Zn 0.30 -0.29 -0.94", "Zn 1.84 0.59 0.87", "Si -2.71 -0.16 0.04", "O -1.41 -1.01 -0.54", "O -2.65 1.41 -0.51", "O -2.68 -0.15 1.70", "O -4.08 -0.93 -0.50", "O 2.12 -0.97 -0.58", "O 0.64 1.65 -0.58", "O 0.62 -0.09 2.18", "O 0.52 -0.17 -3.01", "O 3.65 -0.12 1.89", "O 2.13 2.53 1.90", "Zn 4.01 -0.19 -0.12", "Zn 2.27 2.87 -0.11", "Zn 2.18 -1.21 2.82", "Zn 0.46 1.80 2.83", "Zn -1.19 -1.15 -3.07"]}, "Bader_charges_and_volumes_in_r²SCAN": "Si +3.30 e and 2.9 Å³; Zn +1.28 e and 10.4 Å³; Zn +1.26 e and 8.8 Å³; the perfect host's O -1.29 e and 13.1 Å³; the perfect host's Zn +1.29 e and 10.5 Å³", "elastic_dipole_eV": {"r²SCAN": [22.6, 20.7, 16.1, -0.3, -1.4, 0.5], "HSE06": [21.0, 19.2, 14.3, -0.3, -1.7, 0.5], "PBEsol": [22.4, 20.5, 16.0, -0.3, -1.2, 0.5]}, "relaxation_volume_Å3": {"r²SCAN": 21.0, "HSE06": 20.0, "PBEsol": 21.6}, "relaxation_volume_with_the_Fermi_level_at_the_conduction_band_Å3": {"r²SCAN": 27.6, "HSE06": 30.3, "PBEsol": 27.9}}, "saddle": {"charge": 4, "net_spin_μB": 0, "structure_in_r²SCAN": {"point_group_within_0.1_Å": "1", "in_words": "One Si lies between the sites, with 3 O at 1.66 to 1.68 Å and 1 O at 1.85 Å. One Zn lies between the sites, with 4 O at 1.90 to 2.10 Å and 2 Zn at 2.55 Å. One O lies between the sites, with 1 Si at 1.85 Å and 3 Zn at 1.98 to 2.05 Å. A site of Zn, which in the perfect crystal has 4 neighbours at a mean 1.97 Å, is empty, with 2 O at 1.53 to 1.62 Å, 1 O at 1.96 Å and 1 O at 2.35 Å from its middle. A site of O, which in the perfect crystal has 4 neighbours at a mean 1.97 Å, is empty, with 3 Zn at 2.06 to 2.12 Å and 1 Zn at 2.40 Å from its middle. The host's other largest moves are Zn by 0.77 Å, O by 0.60 Å, O by 0.51 Å and Zn by 0.47 Å.", "nearest_atoms_Å": ["Zn 0.78 -2.10 1.26", "Si -0.23 -0.55 -0.71", "O -0.15 1.30 -0.65", "O -0.31 -2.56 -0.30", "O 1.26 -0.57 0.03", "O -1.85 -0.41 -0.36", "O -0.16 -0.92 -2.34", "O -0.14 -1.29 2.71", "Zn 1.50 1.49 0.42", "Zn -1.87 1.52 0.37", "Zn -0.20 2.43 -2.35", "O 1.35 -3.88 2.22", "Zn -0.18 4.82 0.51", "Zn -0.36 -3.19 3.27", "Zn 1.72 -4.27 0.30", "Zn 1.55 -0.17 -3.00", "Zn -0.24 -1.19 -5.32"]}, "Bader_charges_and_volumes_in_r²SCAN": "Si +3.27 e and 3.0 Å³; Zn +1.26 e and 9.1 Å³; O -1.42 e and 13.1 Å³", "elastic_dipole_eV": {"r²SCAN": [34.0, 27.6, 30.2, 0.2, -0.5, 0.1], "HSE06": [32.7, 26.1, 29.0, 0.3, -0.4, -0.1], "PBEsol": [33.3, 27.3, 29.7, 0.2, -0.4, 0.1]}, "relaxation_volume_Å3": {"r²SCAN": 32.7, "HSE06": 32.3, "PBEsol": 33.2}, "relaxation_volume_with_the_Fermi_level_at_the_conduction_band_Å3": {"r²SCAN": 39.2, "HSE06": 42.7, "PBEsol": 39.5}}, "hop": {"largest_moves_between_its_ends": "Zn by (1.3, -0.1, 0.5) Å, Si by (0.0, -1.2, 0.2) Å and O by (0.0, 0.8, 0.4) Å", "barrier_eV": {"r²SCAN": 2.55, "HSE06": 2.43, "PBEsol": 2.24}, "migration_dipole_eV": {"r²SCAN": [12.6, 6.2, 14.2, 0.2, -0.5, 0.1], "HSE06": [12.7, 6.1, 14.8, 0.3, -0.4, -0.1], "PBEsol": [12.0, 6.0, 13.8, 0.2, -0.4, 0.1]}, "migration_volume_Å3": {"r²SCAN": 11.8, "HSE06": 12.5, "PBEsol": 11.7}, "slopes_of_the_barrier": {"meV_per_%_of_biaxial_strain": {"(0 0 1)": {"r²SCAN": -43, "HSE06": -46, "PBEsol": -42}}, "meV_per_%_of_strain_under_uniaxial_stress": {"[1 0 0]": {"r²SCAN": -58, "HSE06": -60, "PBEsol": -55}, "[1 1 0]": {"r²SCAN": 11, "HSE06": 11, "PBEsol": 10}, "[0 1 0]": {"r²SCAN": 14, "HSE06": 10, "PBEsol": 12}}}, "classical_rates_with_an_assumed_prefactor_of_1e13_per_s": {"at_400_°C": {"log10_of_hops_per_s": {"r²SCAN": -6.1, "HSE06": -5.2, "PBEsol": -3.8}, "factor_at_1_GPa_of_pressure": {"r²SCAN": 0.28, "HSE06": 0.26, "PBEsol": 0.28}, "range_of_the_methods_in_decades": 2.3}}}, "agreement_of_the_methods": "Each of the defect's volumes and slopes has 3 methods. Of the 9 that aren't close to zero, they agree on every sign, and their range is a median 8% of the largest size.", "series_in_r²SCAN": {"hydrostatic_pressure": {"volume_change_%": [-1.5, 0.0, 1.5], "pressure_GPa": [2.33, 0.0, -2.17], "lowest_form": {"mean_distance_from_Si_to_its_4_nearest_O_Å": [1.654, 1.658, 1.662]}, "saddle": {"mean_distance_from_Si_to_its_4_nearest_O_Å": [1.718, 1.715, 1.718]}, "barrier_eV": [2.71, 2.549, 2.382]}, "biaxial_strain_on_(0 0 1)": {"strain_%": [-2.0, -1.0, 0.0, 1.0, 2.0], "stress_GPa": [-4.6, -2.27, 0.0, 2.19, 4.27], "volume_change_per_unit_strain": 0.98, "lowest_form": {"mean_distance_from_Si_to_its_4_nearest_O_Å": [1.652, 1.655, 1.658, 1.661, 1.664]}, "saddle": {"mean_distance_from_Si_to_its_4_nearest_O_Å": [1.731, 1.724, 1.715, 1.715, 1.718]}, "barrier_eV": [2.574, 2.578, 2.549, 2.494, 2.415]}, "uniaxial_stress_along_[1 0 0]_unless_another_is_named": {"strain_%": [-1.0, 0.0, 1.0], "stress_GPa": [-1.21, 0.0, 1.18], "volume_change_per_unit_strain": 0.26, "lowest_form": {"direction": ["[0 1 0]", null, "[1 0 0]"], "mean_distance_from_Si_to_its_4_nearest_O_Å": [1.658, 1.658, 1.659]}, "saddle": {"direction": ["[0 1 0]", null, "[1 0 0]"], "mean_distance_from_Si_to_its_4_nearest_O_Å": [1.716, 1.715, 1.714]}, "barrier_eV": [2.548, 2.549, 2.502]}}, "run_times": ["r²SCAN relaxation and search for lower states of the perfect supercell, in the DFT code (140 atoms): 112 s on 8 vCPUs (AMD EPYC).", "r²SCAN relaxation and search for lower states, in the DFT code (141 atoms): 162 s on 8 vCPUs (Intel Xeon).", "r²SCAN relaxations and searches for lower states under strain of the perfect supercell, in the DFT code, 4 runs (140 atoms): 156 to 310 s each on 8 vCPUs (AMD EPYC).", "r²SCAN relaxations and searches for lower states under strain, in the DFT code (141 atoms): 972 s on 8 vCPUs (AMD EPYC).", "r²SCAN saddle search and search for lower states, in the DFT code (141 atoms): 1,183 s on 8 vCPUs (Intel Xeon).", "r²SCAN saddle searches and searches for lower states under strain, in the DFT code (141 atoms): 1,530 s on 8 vCPUs (AMD EPYC).", "HSE06 relaxation and search for lower states of the perfect supercell, in the DFT code (140 atoms): 24 s on one H200.", "HSE06 relaxation and search for lower states, in the DFT code (141 atoms): 24 s on one H200.", "HSE06 saddle search and search for lower states, in the DFT code (141 atoms): 28 s on one H200.", "PBEsol relaxation and search for lower states of the perfect supercell, in the DFT code (140 atoms): 54 s on 8 vCPUs (AMD EPYC).", "PBEsol relaxation and search for lower states, in the DFT code (141 atoms): 75 s on 8 vCPUs (AMD EPYC).", "PBEsol saddle search and search for lower states, in the DFT code (141 atoms): 168 s on 8 vCPUs (Intel Xeon)."]}